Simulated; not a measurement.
{"formula": "Ag3SAt", "space_group": "P2_1", "property": "relaxed structure and formation energy", "method": {"name": "r²SCAN+rVV10", "program": "our DFT code", "known_error": "On layered crystals in our tests, it missed measured formation enthalpies by 0.08 eV per atom and volumes by 1.9% on average."}, "notes": ["The values with spin–orbit coupling rest on a further run, with no atom moved. All the others leave it out. In our tests on six compounds, our DFT code and VASP differed by 0.01 eV per atom on average in the coupling's effect on the formation energy.", "The hull is built from a list of measured and predicted phases of these elements, in the same method. Most of those were relaxed by a learned potential and then loosely by DFT, which in a few left the potential's cell as it was.", "A label such as Ag1 counts that element's sites, in the structure's order.", "Nearly all the compounds of At from which the hull is built are copies of like elements' compounds, so a missing competing phase is likelier than usual.", "Spin–orbit coupling, left out unless a result names it, is strong in At. In our r²SCAN tests it raised four astatides' formation energies by 0.2 eV per At atom, lowered KAtF₄'s by as much, and narrowed the astatides' gaps by up to 0.9 eV.", "Astatine has no stable isotope, so this crystal is radioactive.", "Its two gaps alone don't show whether spin–orbit coupling has inverted the bands.", "r²SCAN+rVV10 puts Cu's and Ag's filled d levels too high, so such a compound's gap is typically 0.6 to 1.1 eV too narrow, and can close.", "With spin–orbit coupling a gap in r²SCAN+rVV10 is usually too narrow, unless the bands are inverted, so it needn't be nearer the real one than the gap without."], "caution": "Some of these results are doubtful; see the notes after them.", "structure": {"cell": {"a": 4.433, "b": 4.694, "c": 11.919, "beta": 90.4}, "sites": [["Ag", "2a", 0.0124, 0, 0.2827], ["Ag", "2a", 0.1401, 0.202, 0.0476], ["Ag", "2a", 0.3082, 0.9951, 0.8033], ["S", "2a", 0.3468, 0.4906, 0.8856], ["At", "2a", 0.2661, 0.5005, 0.3899]], "relaxed_in": "r²SCAN+rVV10", "before_relaxation": {"source": "a guess, made by putting other elements into another crystal's structure, with its cell estimated from like compounds, by learned potentials and a fit to DFT's volumes", "space_group": "P1", "cell": {"a": 4.36, "b": 4.45, "c": 13.251, "alpha": 90.19, "beta": 92.58, "gamma": 90.14}, "sites": [["Ag", "1a", 0, 0, 0], ["Ag", "1a", 0.0115, 0.2544, 0.7987], ["Ag", "1a", 0.186, 0.0206, 0.5377], ["Ag", "1a", 0.5031, 0.5194, 0.9695], ["Ag", "1a", 0.661, 0.7511, 0.7059], ["Ag", "1a", 0.6977, 0.5151, 0.4996], ["S", "1a", 0.1436, 0.5134, 0.6369], ["S", "1a", 0.5301, 0.012, 0.8691], ["At", "1a", 0.0692, 0.5034, 0.1436], ["At", "1a", 0.583, 0.0136, 0.3594]]}}, "values": {"formation_energy_eV_per_atom": -0.104, "energy_above_hull_meV_per_atom": 21, "band_gap_eV": 0.33, "gap_is_direct": true, "least_direct_gap_eV": 0.33, "density_g_per_cm3": 7.57, "volume_Å3_per_atom": 24.8, "magnetic_order": "none", "formation_energy_with_spin_orbit_eV_per_atom": -0.073, "band_gap_with_spin_orbit_eV": 0.06, "least_direct_gap_with_spin_orbit_eV": 0.06, "dimensions_of_bonding": 2, "is_polar": true, "nearest_neighbours_Å": {"Ag–S": 2.51, "Ag–At": 2.89}, "neighbours": {"Ag1": "1 S at 2.55 Å, 2 At at 2.89 and 2.90 Å and 3 Ag (1 at 2.91, 1 at 2.94 and 1 at 3.02 Å)", "Ag2": "3 S (1 at 2.51, 1 at 2.54 and 1 at 2.60 Å) and 5 Ag at 2.88 to 3.16 Å", "Ag3": "2 S at 2.53 and 2.57 Å (134° apart), 5 Ag at 2.91 to 3.31 Å and 2 At at 2.99 and 3.42 Å", "S": "6 Ag at 2.51 to 2.60 Å", "At": "4 Ag (3 at 2.89 to 2.99 and 1 at 3.42 Å)"}, "lowest_mixture_of_other_formulas": [{"formula": "Ag2S", "space_group": "P2_1/c", "share_of_atoms": 0.6, "formation_energy_eV_per_atom": -0.107, "structure_is_from": "the Materials Project"}, {"formula": "AgAt", "space_group": "P6_3mc", "share_of_atoms": 0.4, "formation_energy_eV_per_atom": -0.152, "structure_is_by_analogy": true}], "energy_above_that_mixture_meV_per_atom": 21}, "notes_on_the_results": {"notes": ["DFT reaches this structure both by itself and after a learned potential has taken the relaxation's first steps. No distortion of lower symmetry was looked for, except any that an order of spins or orbitals brings, so the crystal may be unstable against one.", "With a gap as narrow as this crystal's, r²SCAN+rVV10 can put the wrong valley lowest, as it does in Ge.", "The crystal's relaxation began in space group P1 with 10 atoms in the primitive cell, and ended within 0.03 Å of the higher symmetry of space group P2_1.", "Through its 1 S, Ag1 shares corners with 5 Ag (Ag–S–Ag 69 to 141°). Through its 3 S, Ag2 shares corners with 15 Ag (Ag–S–Ag 70 to 141°). Through its 2 S, Ag3 shares corners with 10 Ag (Ag–S–Ag 69 to 139°). That count leaves out At.", "The strongest bonds, judged by their lengths, form layers, and the shortest contact between those is At–At at 4.08 Å.", "The formation energy is relative to fcc Ag, orthorhombic S₈ and solid At₂ (a calculated form, as the solid has never been made).", "Another structure of this formula, one built by analogy with a form of Ag₃SI, in space group R3, lies 3 meV per atom below the crystal, which counts as a tie, and its volume is about 5% smaller.", "No moments survive from a start with parallel spins.", "The band gap is direct, at Γ."]}, "run_times": {"relaxation_and_ground_state": ["The learned potential PET-MAD, first guess at the structure, which DFT may not use (10 atoms): 13 s on 4 vCPUs (Intel Xeon).", "Our DFT code, r²SCAN+rVV10 single point, 4 runs (10 atoms): from 27 s (60 k-points) to 2.5 min (36 k-points, spin-polarised) on 4 vCPUs, summing to 6.0 min.", "Our DFT code, r²SCAN+rVV10 single point, 3 runs (10 atoms): from 48 s (60 k-points, spin-polarised, light settings) to 62 s (192 k-points) on 16 vCPUs (Intel Xeon), summing to 2.7 min.", "Our DFT code, r²SCAN+rVV10 relaxation, unconverged (10 atoms, 144 k-points, 30 steps): 17 min on 16 vCPUs (Intel Xeon).", "Our DFT code, r²SCAN+rVV10 relaxation, 4 runs (10 atoms): from 83 s (160 k-points, 2 steps) to 14 min (160 k-points, 20 steps) on 16 vCPUs, summing to 20 min.", "Our DFT code, r²SCAN+rVV10 single point with band energies, 2 runs (10 atoms, 100 k-points): 29 s (bands at 250 k-points) and 34 s (bands at 7 k-points) on 16 vCPUs.", "Our DFT code, r²SCAN+rVV10+SOC single point with band energies, 2 runs (10 atoms, 60 k-points): 46 s (bands at 12 k-points) and 18 min (with a search for the band edges over many further k-points) on 16 vCPUs.", "Together these used 16 vCPU-hours."]}}